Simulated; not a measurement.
{"formula": "MgZrN2", "space_group": "R-3m", "property": "point defect", "of": {"defect": "interstitial Mg"}, "method": {"name": "r²SCAN supercell at one k-point, searched from several starting structures in PBEsol, corrected for its size, and set against HSE06's band edges", "program": "VASP 6.6.1, with our DFT code for the band edges and the permittivity, and pydefect 0.10.1 for the correction"}, "notes": ["Charges from +2 to 0 were calculated, in a supercell of 60 atoms whose images lie 9.6 Å apart. There, at one mean-value k-point, away from Γ, VASP relaxed six defect structures with PBEsol, and then, with r²SCAN, the best at each charge that the defect held. A relaxation stops, often at its first step in the second functional, once it is predicted to gain under 4 meV more in the first or 8 meV in the second, and that gain is counted. One that runs out of steps may have up to 50 meV left. The size correction (after Kumagai and Oba) uses a static permittivity of 24 to 62 by axis.", "N₂ is taken as no richer than at 1000 K and 1 bar, and all else is at 0 K.", "Only its likeliest places were calculated, so a lower one may have been missed. Only the nearest neighbours are listed, so longer bonds may be left out.", "The remaining notes are on the crystal's structure and ground state.", "The gap in r²SCAN is typically 20 to 30% too narrow, by our tests."], "caution": "Some of these results are doubtful; see the notes after them.", "structure": {"cell": {"a": 3.214, "c": 15.383}, "sites": [["Mg", "3a", 0, 0, 0], ["Zr", "3b", 0, 0, 0.5], ["N", "6c", 0, 0, 0.2461]], "relaxed_in": "r²SCAN", "starting_structure": "a calculated one from the Alexandria database"}, "values": {"host_band_gap_eV": 2.04, "stable_charges": [2, 1, 0], "further_charges_may_be_stable": true, "transition_levels": [{"charges": "+2/+1", "above_valence_band_eV": 2.03, "below_conduction_band_eV": 0.01, "kind": "shallow donor"}, {"charges": "+1/0", "above_valence_band_eV": 2.04, "below_conduction_band_eV": 0.0, "kind": "shallow donor"}], "formation_energy_with_fermi_level_at_valence_band_top_eV": {"+2": 0.16, "+1": 2.19, "0": 4.23}, "formation_energy_with_fermi_level_in_mid_gap_eV": 2.2, "growth_for_these_energies": {"favours_the_defect": "most", "chemical_potentials_from_elements_at_0_K_eV": {"Mg": 0.0}, "in_equilibrium_with": ["elemental Mg"]}, "opposite_growth": {"chemical_potentials_from_elements_at_0_K_eV": {"Mg": -1.31}, "in_equilibrium_with": ["N₂ gas at 1000 K and 1 bar", "solid MgZr₃N₄ from our own calculations"], "adds_to_formation_energy_eV": 1.31}}, "ground_state": {"method": "r²SCAN", "program": "our DFT code", "energy_above_hull_meV_per_atom": 11, "magnetic_order": "none"}, "notes_on_the_results": {"notes": ["Aligned by the mean electrostatic potential, HSE06's valence-band top lies 0.51 eV below r²SCAN's, and its conduction-band bottom 0.08 eV above r²SCAN's, whose gap is 1.45 eV with the supercell's settings. Unless it is said below, a deep level stays put while those edges move, so its depth changes by that edge's shift.", "The level (+2/+1) is shallow: no deeper state of its electron was found by a search that began in PBEsol, and a hydrogen-like model with a calculated band mass of 0.38 free-electron masses binds it by roughly 0.01 eV. The level (+1/0) is shallow: no deeper state of its electron was found by a search that began in PBEsol, and a hydrogen-like model with a calculated band mass of 0.38 free-electron masses binds it by under 0.01 eV.", "At a charge of +2, it has 4 N at 1.90 to 2.02 Å.", "No run was made at a negative charge, since the search stops where PBEsol shows no level of the defect's own for more electrons, so such a state isn't ruled out.", "The remaining notes are on the crystal's structure and ground state.", "The crystal lies 11 meV per atom above another structure of this formula, one from the Materials Project in space group I4_1/amd."], "on_the_method": {"known_error": "This sort of defect wasn't checked systematically, but donors' levels deeper than 0.1 eV were 0.4 eV from measured ones on average, and anion vacancies' 0.6 eV; formation energies were 0.5 eV off for Schottky and Frenkel pairs, nearly all in halides, and a like calculation of neutral oxygen vacancies was 0.8 eV off."}}, "run_times": {"this_property": ["Our DFT code, r²SCAN single point (4 atoms, 196 k-points): 5 s on 4 vCPUs (AMD EPYC).", "Our DFT code, HSE06 single point with band energies (4 atoms, 432 k-points, bands at 2 k-points): 21 s on 16 vCPUs (AMD EPYC).", "Our DFT code, r²SCAN single point with band energies (4 atoms, 500 k-points, bands at 4 k-points): 5 s on 4 vCPUs (AMD EPYC).", "Our DFT code, r²SCAN DFPT Γ-point phonons, permittivity and Born charges with their ground state (4 atoms, 338 k-points, further k-points of its own for the field's response): 26 s on 4 vCPUs (AMD EPYC).", "pydefect, finite-size charge corrections, 5 runs: 2 s each on 4 vCPUs (Intel Xeon), summing to 10 s.", "Its runs, timed or not, include those on the perfect crystal, and any on an element, but not those behind its hull of competing phases."]}}